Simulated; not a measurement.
{"step": "CHCHCHCHCH* → CHCHCHCCH* + H*", "face": "NbSi₂(10-12)", "about": "Part of a network of reactions for the thermal atomic layer deposition of NbSi2 on itself. The slab was cut from the crystal at rev-vdW-DF2's lattice (a = 4.810, c = 6.607 Å), and is 7.6 Å thick, with its lowest 52% of atoms held and Si outermost. In rev-vdW-DF2 it had the lowest surface energy, by only 1 to 3%, of 24 endings of 6 low-index faces that aren't polar, each in its smallest cell, at chemical potentials midway between those of the film's equilibria with its two neighbouring solids. In rev-vdW-DF2's tests of this slab with Cl, CO and an adatom, a finer k-mesh than the energies' moved an energy of adsorption by up to 0.006 eV (0.5%), a wider cell (where the site was the same) by 0.01 eV (1.0%), and more held layers by 0.03 eV (2.5%), where the percentages are of those energies' mean size.", "method": "Plane-wave PAW DFT in our DFT code. rev-vdW-DF2 made the structures and vibrations, from starts that learned potentials proposed, and r²SCAN+rVV10, optB88-vdW and RPBE are single points on those structures. optB88-vdW is close kin to rev-vdW-DF2, so their agreement shows little, and RPBE has no dispersion, so it binds large fragments too weakly. A star marks what is adsorbed. Each fragment is alone in its cell on a clean face, where a film that grows is crowded and rough. Energies are electronic, with no zero-point energy unless they say so. The slab is Nb27Si60, with its lowest 45 atoms held, in a cell of 1.53 nm² by 25 Å, with a dipole correction. Its k-mesh is 2×2 shifted for structures and 3×3 shifted for energies, which are extrapolated from a Gaussian smearing of 0.2 eV. Each energy had a search for lower electronic states. rev-vdW-DF2's also tested for a magnet, and the other methods have spin only where it found one. Wavenumbers are with the slab held still, so by the reduced mass the stretch of a bond to one of its atoms is too low, by up to about half where that atom is much the lighter. Reactants and products are each at their lowest found, and apart, from runs that aren't among those timed here. Atoms count as bonded within 1.22 times the sum of their covalent radii plus 0.1 Å, and hollows of different stacking aren't told apart.", "search": "The learned potential PET-MAD began 18 scans and 40 guesses with the bonds half made, and refined the lowest, which it also tried at 24 other places. Another learned potential climbed from 32 copies of the lowest tops. DFT tried 3 of the lowest paths, and a lower one may exist. Moves between sites and conformers are taken to be faster than the step. One calculator jumped between all these structures, which is the likely cause of any warning on its trajectory's energy.", "known_errors": ["Against 15 barriers of small molecules on Ru, Rh, Ir and NiAl, derived from measurements (three are those of functionals that match molecular beams, one of them RPBE), the mean absolute error was 0.41 eV (46% of the mean size) in rev-vdW-DF2, 0.50 (55%) in r²SCAN+rVV10, 0.35 (39%) in optB88-vdW and 0.16 (18%) in RPBE. On average rev-vdW-DF2 put the 7 from the gas 0.56 eV (77%) too low, the 5 splittings on the surface 0.29 eV (31%) too low and the 3 recombinations 0.28 eV (22%) too high. In rev-vdW-DF2, 29 differences between them of over 0.2 eV (0.87 on average) were 58% off, and 86% had the right sign. So rev-vdW-DF2 missed our pass mark (0.2 eV and 25%, with differences under 50% off and 85% right in sign). RPBE met it. Trends between faces are barely tested. No measured case had a halogen, a precursor or a large ligand, or was on Mo or a silicide.", "A random 162 steps were searched again on PET-MAD alone, about three times as hard and from another seed. In rev-vdW-DF2 its top was over 0.1 eV lower (about 14% of a typical barrier) in 24, and that much higher in 11. Only 10 of the lower ones were converged saddles that lead to the products, and those were at most 0.5 eV lower.", "As a test of the program alone, VASP made r²SCAN+rVV10 single points on the same structures for 1099 steps of smaller fragments without spin. Its barriers differed from our DFT code's by a mean 0.004 eV (0.6% of their mean size), and by at most 0.03."], "outcome": "The top is a saddle that was converged on DFT's forces, with a negative curvature along its mode. DFT relaxations from its two sides gave the structures before and after it. Those could stop at 0.05 eV/Å, so either may be a shelf and no true minimum.", "top_above_the_reactants_eV": {"rev-vdW-DF2": 0.75, "r²SCAN+rVV10": 0.74, "optB88-vdW": 0.79, "RPBE": 0.76, "range": "0.05 eV, 7% of their mean size (0.05 eV without RPBE)"}, "reaction_energy_eV": {"rev-vdW-DF2": -0.44, "r²SCAN+rVV10": -0.47, "optB88-vdW": -0.5, "RPBE": -0.39, "range": "0.11 eV, 24% of their mean size (0.06 eV without RPBE)", "signs": "agree"}, "rates": {"about": "By transition-state theory, at kT/h over the highest in free energy of the top and the two sides, with no tunnelling, diffusion or count of equivalent paths. Where two fragments meet, a constant is per site, and is to be multiplied by both coverages. The adsorbate's atoms vibrate harmonically on a rigid slab, with imaginary modes and those under 50 cm⁻¹ raised to that, which understates the entropy of what is loosely bound.", "°C": [200, 300, 400], "forward": {"rev-vdW-DF2_zero_point_change_to_the_top_eV": -0.15, "rev-vdW-DF2_prefactor_over_the_top_at_300_°C_per_s": "6.7e+12", "log10_rate_constant_per_s": {"rev-vdW-DF2": [6.4, 7.6, 8.4], "r²SCAN+rVV10": [6.5, 7.6, 8.5], "optB88-vdW": [6.0, 7.2, 8.1], "RPBE": [6.3, 7.5, 8.3], "range": [0.5, 0.4, 0.4], "range_without_RPBE": [0.5, 0.4, 0.4]}}, "backward": {"rev-vdW-DF2_zero_point_change_to_the_top_eV": -0.06, "rev-vdW-DF2_prefactor_over_the_top_at_300_°C_per_s": "1.2e+13", "log10_rate_constant_per_s": {"rev-vdW-DF2": [1.0, 3.2, 4.7], "r²SCAN+rVV10": [0.8, 3.0, 4.5], "optB88-vdW": [-0.1, 2.3, 3.9], "RPBE": [1.5, 3.5, 5.0], "range": [1.6, 1.2, 1.1], "range_without_RPBE": [1.1, 0.9, 0.8]}}}, "in_rev-vdW-DF2": {"apart": {"CHCHCHCHCH*": "C to 1 Nb and 1 Si (×2); C to 1 Nb (×3)", "CHCHCHCCH*": "C to 1 Nb and 1 Si (×3); C to 1 Nb", "H*": "H to 1 Nb and 1 Si"}, "along_the_path": {"before": {"eV_against_the_top_on_the_structures_mesh": -0.67, "parting_C7–H8_Å": 1.11, "bonded": "C to 1 Nb and 1 Si (×2); C to 1 Nb (×3)"}, "top": {"eV_against_the_top_on_the_structures_mesh": 0.0, "parting_C7–H8_Å": 1.65, "bonded": "C to 1 Nb and 1 Si (×3); C to 1 Nb (×2); H to 1 Si"}, "after": {"eV_against_the_top_on_the_structures_mesh": -1.15, "parting_C7–H8_Å": 2.76, "bonded": "C to 1 Nb and 1 Si (×3); C to 1 Nb (×2); H to 1 Nb and 1 Si"}}, "at_the_top": {"bonds_to_the_slab_Å": {"C1–Si(s)": [1.84], "C1–Nb(s)": [2.41], "C3–Nb(s)": [2.48], "C5–Nb(s)": [2.54], "C7–Si(s)": [2.13], "C7–Nb(s)": [2.19], "H8–Si(s)": [1.59], "C9–Si(s)": [1.84], "C9–Nb(s)": [2.43]}, "own_bonds_Å": {"C1–C3": 1.4, "C3–C5": 1.48, "C5–C7": 1.41, "C7–C9": 1.4}, "bader_charge_e": -2.74, "bader_charges_e": {"C1": -0.91, "C3": -0.15, "C5": -0.13, "C7": -0.49, "C9": -0.88}, "work_function_eV": {"clean": 4.98, "with_it": 4.54}, "d_band_centre_of_the_bonded_atoms_when_clean_eV": 0.62, "largest_move_of_a_slab_atom_Å": 0.22, "wavenumbers_cm-1": "958i 195 254 277 285 340 417 462 528 572 584 636 658 705 742 801 886 962 1090 1115 1158 1228 1293 1405 1431 1726 2960 2978 2993 3020", "structure_Å": "C1 0.00 0.00 1.27; H2 0.52 -0.83 1.76; C3 0.49 1.28 1.56; H4 1.29 1.34 2.31; C5 -0.26 2.55 1.35; H6 -1.21 2.67 1.90; C7 0.48 3.71 1.05; H8 2.08 3.61 1.43; C9 -0.02 5.01 0.90; H10 -0.92 5.30 1.47; Nb(s) 1.24 0.61 -0.71; Si(s) -1.23 -0.59 0.04; Nb(s) -0.26 3.50 -1.00; Si(s) 2.16 2.94 -0.01; Si(s) 0.72 6.15 -0.34"}}, "run_times": ["a search for a fragment's poses with the learned potential PET-MAD (97 atoms): 661 s on 16 vCPUs (AMD EPYC).", "a search for a step's saddles with the learned potential PET-MAD (97 atoms): 695 s on 16 vCPUs (AMD EPYC).", "rev-vdW-DF2 search for a saddle and its ends in our DFT code, with the learned potential PET-MAD choosing the steps, 2 runs (97 atoms): 680 to 837 s each on 16 vCPUs (AMD EPYC, Intel Xeon).", "rev-vdW-DF2 relaxation of a slab in our DFT code (87 atoms): 33 s on 16 vCPUs (AMD EPYC).", "rev-vdW-DF2 single point on a slab in our DFT code, with a search for lower electronic states, 3 runs (87 to 97 atoms): 16 to 295 s each on 16 vCPUs (AMD EPYC, Intel Xeon).", "r²SCAN+rVV10 single point on a slab in our DFT code, with a search for lower electronic states, 2 runs (87 to 97 atoms): 89 to 541 s each on 16 vCPUs (AMD EPYC, Intel Xeon).", "optB88-vdW single point on a slab in our DFT code, with a search for lower electronic states, 2 runs (87 to 97 atoms): 44 to 48 s each on 16 vCPUs (AMD EPYC).", "RPBE single point on a slab in our DFT code, with a search for lower electronic states, 2 runs (87 to 97 atoms): 24 to 129 s each on 16 vCPUs (AMD EPYC, Intel Xeon).", "searches for saddles and their ends with a learned potential, and not DFT (97 atoms): 23 s on one shared H100.", "rev-vdW-DF2 force constants of an adsorbate by finite differences in our DFT code, 2 runs (97 atoms): 469 to 933 s each on 16 vCPUs (AMD EPYC, Intel Xeon)."]}